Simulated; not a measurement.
{"material": "amorphous Sb₃₆Ge₂₄Te₂₆S₁₄", "nominal_atomic_percent": {"Ge": 24.0, "S": 14.0, "Sb": 36.0, "Te": 26.0}, "how_its_cells_were_made": "A learned potential (a NEP) cooled 6 melts of about 100 atoms (starting temperature 1200 K) at 0.7 K/ps, under 0.3 GPa, and another, PET-MAD, annealed them. VASP, in r²SCAN+rVV10 without spin, then relaxed each glass's atoms and volume at 0 K. The melts were cooled under a load, which was chosen to bring six trial glasses near their measured densities. So fast a quench leaves more disorder than a real glass has, and the composition may really crystallise or unmix.", "cell": "Number 5 of 6. One cell's values scatter about the glass's.", "atoms_in_the_cell": {"Ge": 24, "S": 14, "Sb": 36, "Te": 26}, "structure": {"method": "A learned potential's quench, last relaxed in r²SCAN+rVV10 by our DFT code.", "cubic_cell_side_angstrom": 14.457, "positions_angstrom": {"Ge": [[10.23, 3.98, 8.16], [5.97, 1.39, 0.27], [9.42, 0.23, 2.59], [12.13, 9.96, 1.04], [6.32, 3.75, 7.41], [3.25, 8.08, 5.7], [9.85, 5.83, 1.35], [11.13, 1.03, 5.51], [1.05, 0.43, 5.34], [11.78, 8.56, 4.98], [9.59, 6.06, 13.36], [12.83, 7.75, 0.13], [11.14, 12.23, 12.07], [10.22, 10.8, 8.98], [10.61, 9.12, 2.85], [6.0, 14.2, 10.18], [7.31, 10.13, 2.31], [1.2, 5.25, 13.58], [7.31, 7.04, 13.25], [9.0, 3.68, 12.89], [1.82, 5.25, 11.13], [6.32, 9.07, 4.35], [7.35, 3.41, 0.22], [13.96, 13.02, 2.26]], "S": [[12.15, 10.65, 5.75], [8.98, 1.86, 5.57], [5.27, 12.43, 11.21], [8.97, 7.59, 2.5], [7.57, 0.7, 11.5], [12.35, 3.18, 8.23], [8.92, 12.16, 10.29], [4.46, 1.32, 9.88], [3.03, 13.88, 4.87], [14.16, 13.09, 5.39], [9.29, 10.97, 3.04], [10.96, 13.78, 3.97], [4.2, 9.87, 4.64], [10.23, 5.22, 9.96]], "Sb": [[1.19, 10.73, 12.62], [11.54, 7.11, 7.22], [2.66, 11.39, 0.62], [1.78, 11.65, 5.41], [10.75, 2.41, 1.97], [12.63, 3.99, 10.58], [13.76, 5.44, 6.24], [6.73, 13.38, 13.87], [11.43, 7.68, 12.22], [4.59, 7.7, 8.01], [7.4, 3.15, 10.86], [14.11, 7.4, 4.08], [4.85, 2.21, 5.83], [12.51, 3.37, 4.5], [5.51, 5.29, 14.34], [3.22, 6.1, 3.91], [3.7, 0.26, 7.69], [5.94, 10.68, 7.84], [9.96, 11.62, 6.37], [8.43, 3.95, 2.56], [7.99, 9.25, 6.47], [13.92, 13.45, 9.07], [4.86, 4.35, 11.68], [2.99, 4.0, 0.85], [7.1, 10.43, 10.54], [6.55, 9.47, 14.22], [8.41, 2.03, 8.09], [2.26, 8.82, 9.38], [3.98, 4.88, 8.43], [12.48, 5.73, 1.86], [2.71, 4.11, 5.93], [9.99, 5.22, 5.79], [5.99, 6.57, 3.37], [10.77, 1.76, 13.6], [14.4, 0.39, 13.07], [7.1, 14.33, 3.91]], "Te": [[1.64, 13.35, 11.33], [14.03, 6.48, 10.23], [13.34, 3.93, 14.3], [12.36, 0.47, 10.96], [1.83, 14.04, 1.18], [3.72, 2.01, 13.43], [7.3, 5.99, 6.35], [2.46, 11.55, 8.36], [0.36, 2.06, 3.4], [10.12, 9.91, 13.55], [6.7, 13.52, 7.71], [5.25, 1.67, 2.77], [13.2, 12.43, 14.04], [9.5, 13.57, 0.15], [0.69, 10.52, 2.44], [0.96, 7.67, 0.14], [9.24, 8.48, 9.61], [12.63, 10.83, 10.15], [0.94, 2.77, 10.8], [5.89, 12.42, 2.12], [11.15, 14.12, 7.78], [0.77, 8.8, 6.3], [3.61, 9.32, 11.76], [4.5, 8.2, 1.22], [6.47, 6.69, 10.81], [1.02, 1.55, 7.72]]}}, "density": {"method": "The volume that VASP's r²SCAN+rVV10 gave after the learned potential's quench.", "known_error": "It was about 4% under the measured density in 32 chalcogenide glasses and films.", "g_per_cm3": 5.44}, "thermal_conductivity": {"method": "Calculated by the harmonic theory of Allen and Feldman, in r²SCAN+rVV10 without spin, by our plane-wave PAW DFT code. That relaxed the cell's atoms again at its volume, to 0.003 eV/Å, and found its force constants by perturbation theory, at 300 eV and Γ. They were interpolated to 4×4×4 wavevectors, with the long-ranged forces of the Born charges. A mode's diffusivity sums its couplings to the others by the heat flux, and we gave that sum's delta function a Gaussian's standard deviation of 0.36 meV, which is four spacings of the lower half of the modes. The modes have Bose–Einstein statistics, and the structure is frozen at every temperature. Anharmonicity, the long free paths of sound waves, any electrons' heat and a film's interfaces are left out.", "known_error": "It usually reads low, and it failed its check on changes. For about 35 chalcogenide glasses and films at room temperature, it gave a median of about 0.75 of the measured value, and 0.6 to 1.15 for eight in ten. Most bulk selenides read about 0.7, as did Ge₂Sb₂Te₅, the best-measured film, while one laboratory's films and two Te-rich glasses mostly read high. It followed the changes among bulk Ge–Ga–Se glasses, but among like tellurides it did worse than assuming none. Other temperatures are unchecked, and many such glasses soften or crystallise below 600 K.", "at_300_k_w_per_m_k": 0.164, "along_x_y_and_z_at_300_k_w_per_m_k": [0.157, 0.169, 0.167], "by_temperature_w_per_m_k": {"100 K": 0.152, "150 K": 0.159, "200 K": 0.162, "250 K": 0.164, "300 K": 0.164, "400 K": 0.165, "500 K": 0.165, "600 K": 0.166}}, "dielectric_response": {"method": "Perturbation theory in r²SCAN+rVV10 by our DFT code, on one shifted k-point, with the ions' part from the harmonic modes at Γ. One soft mode can dominate that part in a cell.", "known_error": "These weren't checked against measurements, and defect levels in a quenched cell's gap can inflate them. In 99 chalcogenide cells the electronic constant was a median 6% above that of a method in VASP, and the static one 9%. In this cell, the program warned that the k-points may be too few for this response.", "electronic_dielectric_constant": 23.7, "static_dielectric_constant": 46.2, "mean_born_charges_e": {"Ge": 1.62, "S": -2.75, "Sb": 1.46, "Te": -2.04}}, "run_times": ["r²SCAN+rVV10 relaxation, perturbation theory with a field and Allen–Feldman sums in our DFT code (100 atoms): 1,021 s on 16 vCPUs (AMD EPYC)."]}